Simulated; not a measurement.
{"series": "A surface atom takes a neighbour's end group (the surface: bare Si₀.₅Ge₀.₅(100), with buckled dimers (p(2×2)); the earlier steps: 1 × X₂; the group that moves: X; the atom: Si)", "what_changes": "the halogen X", "about": "These values are gathered from the members' own records, and the series may have further members that aren't given here. A pair of members is compared in the methods that have both. The methods disagree on it if two put it in opposite orders, each by more than any stated margin, and it's otherwise too close to tell if one is within that margin. Signs are counted likewise. A percentage is null where the mean size is within the margin. Agreement between methods doesn't show that they're right.", "quantities": [{"quantity": "the barrier from the lowest earlier minimum on the surface to the saddle, in eV", "methods_and_checks": ["Plane-wave PAW DFT on slabs in VASP 6.6.1, with no zero-point terms. A learned potential proposed the structures, r²SCAN+rVV10 converged them, and any other method is a single point on those. Against seven measured activation energies of eliminations from silanes, halodisilanes and germanes in the gas, r²SCAN+rVV10 with zero-point terms was off by 0.18 eV on average (8%), and missed our mark on the changes between like reactions (0.28 eV off, or about 100% of their mean size). On those molecules ωB97M-V (7%) and CCSD(T) (5%) met our marks. Taking SiF₂, SiCl₂, GeCl₂ or GeBr₂ out of a whole dimer on a perfect (100) terrace needed about twice the energy that their measured desorption temperatures imply (2.1 eV or 93% more, for an assumed prefactor of 10¹⁴ per second), which missed our mark, so a real face probably loses them by another route. These checks, and any counts of repeated searches, are from calculations in our DFT code, another code. The quickest 26 of 28 steps that were searched afresh in both codes had the same sort of outcome, though in one a search found only a part of the path. Their r²SCAN+rVV10 barriers and other energies differed by a mean 0.018 eV (under 2%), and by at most 0.05 eV but for two reaction energies (0.13 and 0.28 eV), whose searches probably found different products. The other 2 weren't compared. RPBE has no dispersion term, so can put a state that dispersion binds, as it does a large adsorbed molecule, far too high. The methods' agreement is therefore also counted without it."], "members": [{"member": "F", "note": "Its own record lists a doubt.", "r²SCAN+rVV10": 1.12, "HSE06-D3(BJ)": 1.22, "rev-vdW-DF2": 0.96, "RPBE": 1.08}, {"member": "Cl", "note": "Its own record lists a doubt. In its product the atom that gave up the ligand is still bonded to the one that took it.", "r²SCAN+rVV10": 1.27, "HSE06-D3(BJ)": 1.31, "rev-vdW-DF2": 1.05, "RPBE": 1.29}, {"member": "Br", "note": "No saddle was found, and the barrier is unknown."}, {"member": "I", "note": "Its path reached no stable product."}], "agreement": {"margin": 0.03, "all methods but RPBE": {"on_each_member's_sign": {"agree": 2, "disagree": 0}, "on_each_pair's_order": {"agree": 1, "disagree": 0}}, "all methods": {"on_each_member's_sign": {"agree": 2, "disagree": 0}, "on_each_pair's_order": {"agree": 1, "disagree": 0}}, "HSE06-D3(BJ) against r²SCAN+rVV10": {"on_each_member's_sign": {"agree": 2, "disagree": 0}, "on_each_pair's_order": {"agree": 1, "disagree": 0}, "mean_difference": 0.07, "mean_absolute_difference_as_percent_of_the_mean_size": 5.9, "mean_absolute_difference_in_changes_between_members_as_percent_of_their_mean_size": 40.0}, "rev-vdW-DF2 against r²SCAN+rVV10": {"on_each_member's_sign": {"agree": 2, "disagree": 0}, "on_each_pair's_order": {"agree": 1, "disagree": 0}, "mean_difference": -0.19, "mean_absolute_difference_as_percent_of_the_mean_size": 15.9, "mean_absolute_difference_in_changes_between_members_as_percent_of_their_mean_size": 40.0}, "RPBE against r²SCAN+rVV10": {"on_each_member's_sign": {"agree": 2, "disagree": 0}, "on_each_pair's_order": {"agree": 1, "disagree": 0}, "mean_difference": -0.01, "mean_absolute_difference_as_percent_of_the_mean_size": 2.5, "mean_absolute_difference_in_changes_between_members_as_percent_of_their_mean_size": 40.0}}}, {"quantity": "the largest rise on the whole way from the reactants to the products, any desorption included, in eV", "methods_and_checks": ["Plane-wave PAW DFT on slabs in VASP 6.6.1, with no zero-point terms. A learned potential proposed the structures, r²SCAN+rVV10 converged them, and any other method is a single point on those. Against seven measured activation energies of eliminations from silanes, halodisilanes and germanes in the gas, r²SCAN+rVV10 with zero-point terms was off by 0.18 eV on average (8%), and missed our mark on the changes between like reactions (0.28 eV off, or about 100% of their mean size). On those molecules ωB97M-V (7%) and CCSD(T) (5%) met our marks. Taking SiF₂, SiCl₂, GeCl₂ or GeBr₂ out of a whole dimer on a perfect (100) terrace needed about twice the energy that their measured desorption temperatures imply (2.1 eV or 93% more, for an assumed prefactor of 10¹⁴ per second), which missed our mark, so a real face probably loses them by another route. These checks, and any counts of repeated searches, are from calculations in our DFT code, another code. The quickest 26 of 28 steps that were searched afresh in both codes had the same sort of outcome, though in one a search found only a part of the path. Their r²SCAN+rVV10 barriers and other energies differed by a mean 0.018 eV (under 2%), and by at most 0.05 eV but for two reaction energies (0.13 and 0.28 eV), whose searches probably found different products. The other 2 weren't compared. RPBE has no dispersion term, so can put a state that dispersion binds, as it does a large adsorbed molecule, far too high. The methods' agreement is therefore also counted without it."], "members": [{"member": "F", "note": "Its own record lists a doubt.", "r²SCAN+rVV10": 1.12, "HSE06-D3(BJ)": 1.22, "rev-vdW-DF2": 0.96, "RPBE": 1.08}, {"member": "Cl", "note": "Its own record lists a doubt. In its product the atom that gave up the ligand is still bonded to the one that took it.", "r²SCAN+rVV10": 1.27, "HSE06-D3(BJ)": 1.31, "rev-vdW-DF2": 1.05, "RPBE": 1.29}, {"member": "Br", "note": "No saddle was found, and the barrier is unknown."}, {"member": "I", "note": "Its path reached no stable product."}], "agreement": {"margin": 0.03, "all methods but RPBE": {"on_each_member's_sign": {"agree": 2, "disagree": 0}, "on_each_pair's_order": {"agree": 1, "disagree": 0}}, "all methods": {"on_each_member's_sign": {"agree": 2, "disagree": 0}, "on_each_pair's_order": {"agree": 1, "disagree": 0}}, "HSE06-D3(BJ) against r²SCAN+rVV10": {"on_each_member's_sign": {"agree": 2, "disagree": 0}, "on_each_pair's_order": {"agree": 1, "disagree": 0}, "mean_difference": 0.07, "mean_absolute_difference_as_percent_of_the_mean_size": 5.9, "mean_absolute_difference_in_changes_between_members_as_percent_of_their_mean_size": 40.0}, "rev-vdW-DF2 against r²SCAN+rVV10": {"on_each_member's_sign": {"agree": 2, "disagree": 0}, "on_each_pair's_order": {"agree": 1, "disagree": 0}, "mean_difference": -0.19, "mean_absolute_difference_as_percent_of_the_mean_size": 15.9, "mean_absolute_difference_in_changes_between_members_as_percent_of_their_mean_size": 40.0}, "RPBE against r²SCAN+rVV10": {"on_each_member's_sign": {"agree": 2, "disagree": 0}, "on_each_pair's_order": {"agree": 1, "disagree": 0}, "mean_difference": -0.01, "mean_absolute_difference_as_percent_of_the_mean_size": 2.5, "mean_absolute_difference_in_changes_between_members_as_percent_of_their_mean_size": 40.0}}}, {"quantity": "the reaction energy, in eV", "methods_and_checks": ["Plane-wave PAW DFT on slabs in VASP 6.6.1, with no zero-point terms. A learned potential proposed the structures, r²SCAN+rVV10 converged them, and any other method is a single point on those. Against seven measured activation energies of eliminations from silanes, halodisilanes and germanes in the gas, r²SCAN+rVV10 with zero-point terms was off by 0.18 eV on average (8%), and missed our mark on the changes between like reactions (0.28 eV off, or about 100% of their mean size). On those molecules ωB97M-V (7%) and CCSD(T) (5%) met our marks. Taking SiF₂, SiCl₂, GeCl₂ or GeBr₂ out of a whole dimer on a perfect (100) terrace needed about twice the energy that their measured desorption temperatures imply (2.1 eV or 93% more, for an assumed prefactor of 10¹⁴ per second), which missed our mark, so a real face probably loses them by another route. These checks, and any counts of repeated searches, are from calculations in our DFT code, another code. The quickest 26 of 28 steps that were searched afresh in both codes had the same sort of outcome, though in one a search found only a part of the path. Their r²SCAN+rVV10 barriers and other energies differed by a mean 0.018 eV (under 2%), and by at most 0.05 eV but for two reaction energies (0.13 and 0.28 eV), whose searches probably found different products. The other 2 weren't compared. RPBE has no dispersion term, so can put a state that dispersion binds, as it does a large adsorbed molecule, far too high. The methods' agreement is therefore also counted without it."], "members": [{"member": "F", "note": "Its own record lists a doubt.", "r²SCAN+rVV10": 0.1, "HSE06-D3(BJ)": 0.13, "rev-vdW-DF2": -0.02, "RPBE": 0.21}, {"member": "Cl", "note": "Its own record lists a doubt. In its product the atom that gave up the ligand is still bonded to the one that took it.", "r²SCAN+rVV10": 1.17, "HSE06-D3(BJ)": 1.18, "rev-vdW-DF2": 0.92, "RPBE": 1.21}, {"member": "Br", "note": "Its own record lists a doubt. It's to the lowest product found. The lowest product also has Si29–Ge52, Si32–Ge52 and Ge39–Ge52 formed, and Si49–Ge52 parted, which its energy includes.", "r²SCAN+rVV10": 2.42, "HSE06-D3(BJ)": 2.45, "rev-vdW-DF2": 2.05, "RPBE": 2.38}, {"member": "I", "note": "Its path reached no stable product."}], "agreement": {"margin": 0.03, "all methods but RPBE": {"on_each_member's_sign": {"agree": 2, "disagree": 0, "too_close_to_tell": 1}, "on_each_pair's_order": {"agree": 3, "disagree": 0}}, "all methods": {"on_each_member's_sign": {"agree": 2, "disagree": 0, "too_close_to_tell": 1}, "on_each_pair's_order": {"agree": 3, "disagree": 0}}, "HSE06-D3(BJ) against r²SCAN+rVV10": {"on_each_member's_sign": {"agree": 3, "disagree": 0}, "on_each_pair's_order": {"agree": 3, "disagree": 0}, "mean_difference": 0.0233, "mean_absolute_difference_as_percent_of_the_mean_size": 1.9, "mean_absolute_difference_in_changes_between_members_as_percent_of_their_mean_size": 0.9}, "rev-vdW-DF2 against r²SCAN+rVV10": {"on_each_member's_sign": {"agree": 2, "disagree": 0, "too_close_to_tell": 1}, "on_each_pair's_order": {"agree": 3, "disagree": 0}, "mean_difference": -0.247, "mean_absolute_difference_as_percent_of_the_mean_size": 20.1, "mean_absolute_difference_in_changes_between_members_as_percent_of_their_mean_size": 10.8}, "RPBE against r²SCAN+rVV10": {"on_each_member's_sign": {"agree": 3, "disagree": 0}, "on_each_pair's_order": {"agree": 3, "disagree": 0}, "mean_difference": 0.0367, "mean_absolute_difference_as_percent_of_the_mean_size": 5.1, "mean_absolute_difference_in_changes_between_members_as_percent_of_their_mean_size": 6.5}}}]}